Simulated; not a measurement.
{"step": "CHCCHCCH* + O* → CHCCHCC* + OH*", "face": "Ru(0001)", "about": "Part of a network of reactions for the thermal atomic layer deposition of Ru on itself. The slab was cut from the crystal at rev-vdW-DF2's lattice (a = 2.711, c = 4.276 Å), and is 6.4 Å thick, with its lowest 50% of atoms held. In rev-vdW-DF2's tests of this slab with Cl, CO and an adatom, a finer k-mesh than the energies' moved an energy of adsorption by up to 0.01 eV (0.5%), a wider cell (where the site was the same) by 0.01 eV (0.6%), and more held layers by 0.07 eV (3.3%), where the percentages are of those energies' mean size.", "method": "Plane-wave PAW DFT in our DFT code. rev-vdW-DF2 made the structures and vibrations, from starts that learned potentials proposed, and r²SCAN+rVV10, optB88-vdW and RPBE are single points on those structures. optB88-vdW is close kin to rev-vdW-DF2, so their agreement shows little, and RPBE has no dispersion, so it binds large fragments too weakly. A star marks what is adsorbed. Each fragment is alone in its cell on a clean face, where a film that grows is crowded and rough. Energies are electronic, with no zero-point energy unless they say so. The slab is Ru64, with its lowest 32 atoms held, in a cell of 1.02 nm² by 22.5 Å, with a dipole correction. Its k-mesh is 2×2 shifted for structures and 3×3 shifted for energies, which are extrapolated from a Gaussian smearing of 0.2 eV. Each energy had a search for lower electronic states. rev-vdW-DF2's also tested for a magnet, and the other methods have spin only where it found one. Wavenumbers are with the slab held still, so by the reduced mass the stretch of a bond to one of its atoms is too low, by up to about half where that atom is much the lighter. Reactants and products are each at their lowest found, and apart, from runs that aren't among those timed here. Atoms count as bonded within 1.22 times the sum of their covalent radii plus 0.1 Å, and hollows of different stacking aren't told apart.", "search": "The learned potential PET-MAD began 18 scans and 40 guesses with the bonds half made, and refined the lowest, which it also tried at 24 other places. Another learned potential climbed from 32 copies of the lowest tops. DFT tried 2 of the lowest paths, and a lower one may exist. Moves between sites and conformers are taken to be faster than the step. One calculator jumped between all these structures, which is the likely cause of any warning on its trajectory's energy.", "known_errors": ["Against 15 barriers of small molecules on Ru, Rh, Ir and NiAl, derived from measurements (three are those of functionals that match molecular beams, one of them RPBE), the mean absolute error was 0.41 eV (46% of the mean size) in rev-vdW-DF2, 0.50 (55%) in r²SCAN+rVV10, 0.35 (39%) in optB88-vdW and 0.16 (18%) in RPBE. On average rev-vdW-DF2 put the 7 from the gas 0.56 eV (77%) too low, the 5 splittings on the surface 0.29 eV (31%) too low and the 3 recombinations 0.28 eV (22%) too high. In rev-vdW-DF2, 29 differences between them of over 0.2 eV (0.87 on average) were 58% off, and 86% had the right sign. So rev-vdW-DF2 missed our pass mark (0.2 eV and 25%, with differences under 50% off and 85% right in sign). RPBE met it. Trends between faces are barely tested. No measured case had a halogen, a precursor or a large ligand, or was on Mo or a silicide.", "A random 162 steps were searched again on PET-MAD alone, about three times as hard and from another seed. In rev-vdW-DF2 its top was over 0.1 eV lower (about 14% of a typical barrier) in 24, and that much higher in 11. Only 10 of the lower ones were converged saddles that lead to the products, and those were at most 0.5 eV lower.", "As a test of the program alone, VASP made r²SCAN+rVV10 single points on the same structures for 1099 steps of smaller fragments without spin. Its barriers differed from our DFT code's by a mean 0.004 eV (0.6% of their mean size), and by at most 0.03."], "outcome": "The top is a saddle that was converged on DFT's forces, with a negative curvature along its mode. DFT relaxations from its two sides gave the structures before and after it. Those could stop at 0.05 eV/Å, so either may be a shelf and no true minimum.", "top_above_the_reactants_eV": {"rev-vdW-DF2": 1.8, "r²SCAN+rVV10": 1.92, "optB88-vdW": 1.8, "RPBE": 1.82, "range": "0.12 eV, 7% of their mean size (0.12 eV without RPBE)"}, "reaction_energy_eV": {"rev-vdW-DF2": 0.8, "r²SCAN+rVV10": 0.83, "optB88-vdW": 0.79, "RPBE": 0.78, "range": "0.05 eV, 6% of their mean size (0.04 eV without RPBE)", "signs": "agree"}, "rates": {"about": "By transition-state theory, at kT/h over the highest in free energy of the top and the two sides, with no tunnelling, diffusion or count of equivalent paths. Where two fragments meet, a constant is per site, and is to be multiplied by both coverages. The adsorbate's atoms vibrate harmonically on a rigid slab, with imaginary modes and those under 50 cm⁻¹ raised to that, which understates the entropy of what is loosely bound.", "°C": [200, 300, 400], "forward": {"rev-vdW-DF2_zero_point_change_to_the_top_eV": -0.14, "rev-vdW-DF2_prefactor_over_the_top_at_300_°C_per_s": "1.2e+13", "log10_rate_constant_per_s": {"rev-vdW-DF2": [-4.7, -1.5, 0.7], "r²SCAN+rVV10": [-6.0, -2.6, -0.2], "optB88-vdW": [-4.7, -1.5, 0.7], "RPBE": [-4.9, -1.7, 0.5], "range": [1.3, 1.1, 0.9], "range_without_RPBE": [1.3, 1.1, 0.9]}}, "backward": {"rev-vdW-DF2_zero_point_change_to_the_top_eV": -0.13, "rev-vdW-DF2_prefactor_over_the_top_at_300_°C_per_s": "4.6e+12", "log10_rate_constant_per_s": {"rev-vdW-DF2": [3.3, 5.0, 6.1], "r²SCAN+rVV10": [2.4, 4.2, 5.4], "optB88-vdW": [3.2, 4.9, 6.0], "RPBE": [2.9, 4.6, 5.8], "range": [0.9, 0.8, 0.7], "range_without_RPBE": [0.9, 0.8, 0.7]}}}, "in_rev-vdW-DF2": {"apart": {"CHCCHCCH*": "C to 3 Ru (×4); C to 1 Ru", "O*": "O to 3 Ru", "CHCCHCC*": "C to 3 Ru (×2); C to 1 Ru; C to 2 Ru (×2)", "OH*": "O to 3 Ru"}, "along_the_path": {"before": {"eV_against_the_top_on_the_structures_mesh": -1.6, "parting_C1–H2_Å": 1.09, "forming_H2–O9_Å": 2.63, "bonded": "C to 3 Ru (×4); C to 1 Ru; O to 3 Ru"}, "top": {"eV_against_the_top_on_the_structures_mesh": 0.0, "parting_C1–H2_Å": 1.46, "forming_H2–O9_Å": 1.22, "bonded": "C to 3 Ru (×2); C to 1 Ru; C to 2 Ru (×2); O to 3 Ru"}, "after": {"eV_against_the_top_on_the_structures_mesh": -0.6, "parting_C1–H2_Å": 2.9, "forming_H2–O9_Å": 0.98, "bonded": "C to 3 Ru; C to 2 Ru (×3); C to 1 Ru; O to 3 Ru"}}, "at_the_top": {"bonds_to_the_slab_Å": {"C1–Ru(s)": [2.05, 2.25, 2.31], "C3–Ru(s)": [2.03, 2.44, 2.5], "C4–Ru(s)": [2.29], "C6–Ru(s)": [2.06, 2.24], "C7–Ru(s)": [2.06, 2.25], "O9–Ru(s)": [2.06, 2.13, 2.28]}, "own_bonds_Å": {"C1–C3": 1.38, "C3–C4": 1.43, "C4–H5": 1.09, "C4–C6": 1.42, "C6–C7": 1.38, "C7–H8": 1.09, "H2–O9": 1.22}, "bader_charge_e": -1.67, "bader_charges_e": {"C1": -0.48, "H2": 0.46, "C3": -0.29, "C4": -0.0, "H5": 0.08, "C6": -0.3, "C7": -0.29, "H8": 0.1, "O9": -0.96}, "work_function_eV": {"clean": 5.3, "with_it": 4.84}, "d_band_centre_of_the_bonded_atoms_when_clean_eV": -1.46, "largest_move_of_a_slab_atom_Å": 0.11, "wavenumbers_cm-1": "1587i 165 220 254 257 265 313 358 380 419 436 441 496 541 583 714 793 912 957 969 981 1214 1318 1484 1502 3037 3045", "structure_Å": "C1 0.00 0.00 1.54; H2 0.72 -1.19 1.95; C3 -0.76 1.14 1.68; C4 -1.83 1.89 2.25; H5 -2.43 1.51 3.09; C6 -2.03 3.17 1.69; C7 -2.68 4.39 1.69; H8 -2.76 5.10 2.52; O9 1.34 -2.15 1.51; Ru(s) -1.22 -0.68 0.03; Ru(s) 1.60 -0.60 0.08; Ru(s) 0.27 1.73 0.03; Ru(s) -2.52 1.69 0.08; Ru(s) -1.12 4.12 0.10; Ru(s) -3.88 4.04 0.05; Ru(s) 0.17 -3.01 0.05; Ru(s) 2.91 -2.93 0.06"}}, "run_times": ["a search for a fragment's poses with the learned potential PET-MAD (72 atoms): 215 s on 16 vCPUs (AMD EPYC).", "a search for a step's saddles with the learned potential PET-MAD (73 atoms): 812 s on 16 vCPUs (AMD EPYC).", "rev-vdW-DF2 search for a saddle and its ends in our DFT code, with the learned potential PET-MAD choosing the steps (73 atoms): 383 s on 16 vCPUs (AMD EPYC).", "rev-vdW-DF2 relaxation of a slab in our DFT code (64 atoms): 29 s on 16 vCPUs (AMD EPYC).", "rev-vdW-DF2 single point on a slab in our DFT code, with a search for lower electronic states, 3 runs (64 to 73 atoms): 16 to 310 s each on 16 vCPUs (AMD EPYC).", "r²SCAN+rVV10 single point on a slab in our DFT code, with a search for lower electronic states, 2 runs (64 to 73 atoms): 121 to 130 s each on 16 vCPUs (AMD EPYC).", "optB88-vdW single point on a slab in our DFT code, with a search for lower electronic states, 2 runs (64 to 73 atoms): 32 to 54 s each on 16 vCPUs (AMD EPYC).", "RPBE single point on a slab in our DFT code, with a search for lower electronic states, 2 runs (64 to 73 atoms): 24 to 31 s each on 16 vCPUs (AMD EPYC).", "searches for saddles and their ends with a learned potential, and not DFT (73 atoms): 15 s on one shared H100.", "rev-vdW-DF2 force constants of an adsorbate by finite differences in our DFT code, 2 runs (73 atoms): 261 to 330 s each on 16 vCPUs (AMD EPYC)."]}